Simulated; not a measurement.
{"formula": "Co2Ge3S3", "space_group": "R-3", "property": "point defect", "of": {"defect": "Se on S's site", "site": ["S", "18f", 0.0538, 0.4529, 0.1002]}, "method": {"name": "HSE06 supercell at one k-point, with the atoms held where r²SCAN left them after a search in PBEsol, and corrected for its size", "program": "VASP 6.6.1, with our DFT code for the band gap and the permittivities, and pydefect 0.10.1 for the correction", "known_error": "This sort of defect wasn't checked systematically, but donors' levels deeper than 0.1 eV were 0.3 eV from measured ones on average, and anion vacancies' 0.5 eV."}, "notes": ["VASP then ran HSE06 on one of the defect's structures and on the perfect cell, with the atoms held. Those are the states that were stable in r²SCAN or might become so, and the hybrid hasn't tested any other charge. The valence-band top is the perfect cell's highest level, moved by r²SCAN's step from its k-point to the true top, and the gap of 1.2 eV is HSE06's by our DFT code.", "An electron that might trap itself beside it wasn't sought. Only the nearest neighbours are listed, so longer bonds may be left out.", "HSE06 may make the gap of a non-magnetic compound of Co far too wide, as it does pyrite's by over 1 eV, so levels may lie nearer one edge or both than is given."], "structure": {"cell": {"a": 11.304, "c": 13.877}, "sites": [["Co", "6c", 0, 0, 0.2447], ["Co", "18f", 0.0004, 0.4981, 0.7563], ["Ge", "18f", 0.0109, 0.8376, 0.3396], ["Ge", "18f", 0.0602, 0.4557, 0.6057], ["S", "18f", 0.0189, 0.8381, 0.8345], ["S", "18f", 0.0538, 0.4529, 0.1002]], "relaxed_in": "r²SCAN", "starting_structure": "a calculated one from the Materials Project"}, "values": {"host_band_gap_eV": 1.19, "stable_charges": [0], "transition_levels": []}, "ground_state": {"method": "r²SCAN", "program": "our DFT code", "energy_above_hull_meV_per_atom": 0, "magnetic_order": "none"}, "notes_on_the_results": {"notes": ["Charges from +2 to −2 were calculated, in a supercell of 64 atoms whose images lie 11.3 Å apart. There, at one mean-value k-point, away from Γ, VASP relaxed 16 defect structures with PBEsol, and then, with r²SCAN, the best at each charge that the defect held. A relaxation stops, often at its first step in the second functional, once it is predicted to gain under 4 meV more in the first or 8 meV in the second, and that gain is counted. One that runs out of steps may have up to 50 meV left. The size correction (after Kumagai and Oba) uses a static permittivity of 22. Of two sites it is on the one that is lowest at a charge of 0, by 0.00 eV in PBEsol. Its other charges were started only there, and on another site its levels may differ.", "The defect is neutral at every Fermi level, with no level found in the gap. No positive state was found to be stable in the gap. No negative state was found to be stable in the gap.", "Counting from the valence-band top, the study from r²SCAN's energies, in the same gap, has no level in the gap.", "At a charge of 0, it has 2 Co at 2.32 Å and 2 Ge at 2.46 to 2.62 Å, where S had 2 Co at 2.23 to 2.26 Å and 2 Ge at 2.38 to 2.56 Å.", "The remaining notes are on the crystal's structure and ground state.", "At its size, the gap in r²SCAN is typically 20 to 40% too narrow, by our tests, and can be under half the real one."]}, "run_times": {"this_property": ["Our DFT code, r²SCAN single point (32 atoms, 3×3×3 k-mesh): 19 s on 4 vCPUs (Intel Xeon 6975P-C).", "Our DFT code, HSE06 single point with band energies (32 atoms, 32 k-points, bands at 1 k-point): 2.2 min on 32 vCPUs (AMD EPYC).", "Our DFT code, HSE06 single point (32 atoms, 32 k-points): 4.6 min on 16 vCPUs (AMD EPYC).", "Our DFT code, r²SCAN single point with band energies (32 atoms, 54 k-points, bands at 4 k-points): 10 s on 16 vCPUs (AMD EPYC).", "Our DFT code, r²SCAN DFPT Γ-point phonons, permittivity and Born charges with their ground state (32 atoms, 54 k-points, further k-points of its own for the field's response): 10 s on one H100 GPU.", "pydefect, finite-size charge corrections, 12 runs: 2 to 3 s each on 4 vCPUs (AMD EPYC), summing to 28 s.", "Its runs, timed or not, include those on the perfect crystal, and the semilocal search for the defect's structures."]}}